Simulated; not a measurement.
{"formula": "Mg3VO4", "space_group": "P2/c", "property": "band gap and magnetic moments under pressure", "method": {"name": "r²SCAN+U (U = 1 eV on V), from cells of slightly less and more volume with the shape and atoms relaxed, at 0 K", "program": "dft", "known_error": "In our tests of r²SCAN on nine mostly stiff crystals without moments, the gap's dE/d ln V was on average 1.0 eV from the measured one and its dE/dP 7 meV per GPa, though a soft crystal's error per GPa can be many times that, and those tests say nothing of a magnet's slopes."}, "notes": ["The remaining notes are on the crystal's structure and ground state.", "In our tests on oxides, the gap in r²SCAN with a U missed measured ones by 0.5 eV on average, and was about as often too wide as too narrow.", "r²SCAN+U can choose the wrong magnetic order, or give one to a crystal that really has none."], "caution": "The crystal's structure or ground state is in some doubt; see the notes after the results.", "values": {"gap_slope_with_pressure_meV_per_GPa": 39.9, "gap_slope_with_log_volume_eV": -6.83, "least_direct_gap_slope_with_log_volume_eV": -6.83, "log_moment_slope_with_log_volume": 0.19, "hydrostatic_bulk_modulus_GPa": 171}, "structure": {"cell": {"a": 5.203, "b": 5.996, "c": 5.162, "beta": 109.34}, "sites": [["Mg", "2e", 0, 0.1236, 0.25], ["Mg", "2e", 0, 0.626, 0.25], ["Mg", "2f", 0.5, 0.8769, 0.25], ["V", "2f", 0.5, 0.3792, 0.25], ["O", "4g", 0.2398, 0.3691, 0.5001], ["O", "4g", 0.2485, 0.1219, 0.9962]], "relaxed_in": "r²SCAN+U (U = 1 eV on V)", "starting_structure": "a calculated one from the Open Quantum Materials Database"}, "ground_state": {"method": "r²SCAN+U", "program": "dft", "energy_above_hull_meV_per_atom": 4, "band_gap_eV": 2.68, "magnetic_order": "antiferromagnetic"}, "notes_on_the_results": {"notes": ["With 2% less and more volume (steps of 0.02 in ln V), and the shape and atoms relaxed, in the same magnetic order, the pressure changes by +3.57 and −3.28 GPa, which is a bulk modulus of 171 GPa. Each 1% of volume changes a by 0.32%, b by 0.34% and c by 0.34%, and the angles too.", "The r²SCAN+U gap changes by +139 meV when squeezed and by −134 meV when stretched, so dE/d ln V is −6.83 eV and dE/dP is 39.9 meV per GPa.", "The gap stays direct, so the least direct gap has nearly the same slope.", "The integral of the spin density's size, which is 0.37 μB per atom, changes by −0.39% when squeezed and by +0.37% when stretched, so d ln m/d ln V is 0.19.", "The remaining notes are on the crystal's structure and ground state.", "The lowest calculated mixture of competing phases rests on the fitted energy of V, with which that metal's compounds are usually off by 0.1 eV for each of its atoms, and seldom by over 0.3. Alloys and other metal-rich compounds of V are left out in r²SCAN+U, and one of them might lower the mixture."]}, "run_times": {"this_property": ["r²SCAN+U relaxation in a fixed cell, 7 runs (32 atoms, 144 k-points, spin-polarised): from 30 s to 50 s (both of those: 2 steps) on 16 vCPUs (AMD EPYC), summing to 4.7 min.", "r²SCAN+U single point with band energies, 3 runs (32 atoms, 144 k-points, bands at 60 k-points, spin-polarised): 30 to 33 s each on 16 vCPUs (AMD EPYC), summing to 94 s.", "Together these used 1.7 vCPU-hours."]}}